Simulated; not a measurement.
{"formula": "KZn(BH4)3", "space_group": "R3", "property": "refractive index and optical absorption", "method": {"name": "r²SCAN by independent particles, moved to HSE06's gap, without excitons, local fields, phonons or spin–orbit coupling", "program": "dft", "known_error": "In our tests on 54 crystals with direct gaps over 1.2 eV, it missed the refractive index measured below the gap by 3% on average, while Abbe numbers were about a quarter too high, and absorption near the edge was often only half the measured."}, "notes": ["The onsets share the error of HSE06's gap. In our tests on 19 crystals other than halides to which it gave over 6 eV, HSE06 missed the measured gap, mostly an edge of absorption, by 0.65 eV on average, and was usually too narrow.", "Coordinates of k are in the reciprocal axes of the conventional cell.", "The remaining notes are on the crystal's structure and ground state.", "The gap in r²SCAN is typically 20 to 30% too narrow, by our tests."], "caution": "The crystal's structure or ground state is in some doubt; see the notes after the results.", "values": {"refractive_index_at_long_wavelengths": 1.52, "electronic_permittivity": 2.31, "refractive_index_at_589_nm": 1.54, "refractive_index_at_589_nm_by_polarisation": {"across c": 1.55, "along c": 1.5}, "birefringence_at_long_wavelengths": 0.047, "birefringence_at_589_nm": 0.051, "abbe_number": 48, "onset_of_direct_absorption_at_1_per_μm_eV": 7.59, "onset_above_band_gap_eV": 0.14, "onset_of_direct_absorption_at_10_per_μm_eV": 7.77, "direct_absorption_at_589_nm_per_μm": 0, "efficiency_of_an_ideal_solar_cell_0.5_μm_thick_by_direct_absorption_percent": 0.0}, "structure": {"cell": {"a": 7.549, "c": 11.835}, "sites": [["K", "3a", 0, 0, -0.0112], ["Zn", "3a", 0, 0, 0.4935], ["B", "9b", 0.0306, 0.3882, 0.1545], ["H", "9b", 0.047, 0.2242, 0.576], ["H", "9b", 0.1171, 0.4401, 0.8441], ["H", "9b", 0.1519, 0.4469, 0.0731], ["H", "9b", 0.1882, 0.4432, 0.4609]], "relaxed_in": "r²SCAN", "starting_structure": "a measured one from the Crystallography Open Database"}, "ground_state": {"method": "r²SCAN", "program": "dft", "energy_above_hull_meV_per_atom": 16, "magnetic_order": "none"}, "notes_on_the_results": {"notes": ["Every transition is moved up by 0.90 eV, which makes the least direct gap 7.55 eV, as in HSE06. The band gap in HSE06 is 7.45 eV, and without phonons nothing is absorbed between the two.", "The transition across r²SCAN's least direct gap, at a point near k = (0, 0, 0.7), is weak: its Kane energy 2|p|²/m is 0.48 eV, as a mean over polarisations (0.72 across c and 0.00 along c). The first transition at that point whose mean Kane energy is 1 eV or more lies 0.05 eV higher.", "Some polarisation reaches 1 per μm at 7.58 eV, and at 7.87 eV all of them do, a spread of 0.29 eV. By axis, it is first reached at 7.58 eV across c and 7.87 eV along c.", "Up to 15 eV, the mean ε₂, smoothed, has peaks of 4.2 at 8.9 eV and 4.3 at 10.0 eV.", "The remaining notes are on the crystal's structure and ground state.", "Its volume ends 6% larger and its cell's c ends 8% longer than in the measured structure from which it began, which is beyond the usual error."]}, "run_times": {"this_property": ["HSE06 single point with band energies (17 atoms, 32 k-points, bands at 2 k-points): 12 s on 16 vCPUs (AMD EPYC).", "r²SCAN single point with independent-particle optics, 2 runs (17 atoms, 108 k-points): 19 s (1 k-point for the optics, 35 empty bands) and 19 min (51 empty bands) on 4 vCPUs (AMD EPYC).", "Together these used 81 vCPU-minutes."]}}